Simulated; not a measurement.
{"formula": "Mg2NiIr3Si4", "space_group": "P-4m2", "property": "Bader charges", "method": {"name": "r²SCAN, with Bader's analysis of the density", "program": "our DFT code", "known_error": "In our tests on over 100 crystals, our DFT code's and VASP's mean charges of an element differed by 0.01 e in the median, and by about 0.3 e at most, in perchlorates, where our DFT code's match a calculation with all the electrons."}, "notes": ["Sites are numbered by element in the order of the structure's list, and are given only where an element's atoms differ by 0.05 e or more.", "A Bader charge is not an oxidation state: in a salt it's usually smaller, and in an alloy it also counts how the atoms share the space.", "Our own script averages the atoms' charges, and gives any maximum of the density on a bond between two like atoms of a non-metal or metalloid to those atoms.", "Electrons between the atoms, as in an electride, count as an atom's unless the density has a maximum there.", "The values leave out spin–orbit coupling."], "values": {"mean_charges_e": {"Mg": 1.65, "Ni": -0.28, "Ir": -2.58, "Si": 1.18}, "charges_of_unlike_sites_e": {"Ir1": -2.12, "Ir2": -2.81, "Si1": 1.58, "Si2": 1.58, "Si3": 0.79}, "mean_basin_volumes_Å3": {"Mg": 6.1, "Ni": 13.1, "Ir": 27.4, "Si": 10.9}}, "structure": {"cell": {"a": 3.813, "c": 10.405}, "sites": [["Mg", "2g", 0, 0.5, 0.2417], ["Ni", "1a", 0, 0, 0], ["Ir", "1b", 0.5, 0.5, 0], ["Ir", "2g", 0, 0.5, 0.6398], ["Si", "1c", 0.5, 0.5, 0.5], ["Si", "1d", 0, 0, 0.5], ["Si", "2g", 0, 0.5, 0.8683]], "relaxed_in": "r²SCAN", "starting_structure": "a calculated one from the Alexandria database"}, "ground_state": {"method": "r²SCAN", "program": "our DFT code", "energy_above_hull_meV_per_atom": 54, "magnetic_order": "none"}, "run_times": {"this_property": ["Our DFT code, r²SCAN single point with Bader charges (10 atoms, 588 k-points): 81 s on 4 vCPUs (AMD EPYC)."]}}